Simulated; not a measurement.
{"formula": "Fe5Ni", "space_group": "Cmmm", "property": "magnetic moments under pressure", "method": {"name": "r²SCAN, from cells of slightly less and more volume with the shape and atoms relaxed, at 0 K", "program": "dft", "known_error": "In our tests of r²SCAN on three strongly magnetic metals, the net moment's fall with pressure was within 12% of the measured one in two of them, but three times too small in YFe₂, and in 29 crystals whose d ln m/d ln V was 1 or more, another meta-GGA found no magnetic order in half, and typically differed by a factor of two in the rest."}, "notes": ["The remaining notes are on the crystal's structure and ground state.", "r²SCAN puts the magnetic metals Cr, Fe and Co too low in energy beside many of their compounds, so one that has been made can seem unstable, most of all where that element is among its competing phases.", "r²SCAN can give a metal moments that are too large, or that the real one lacks, and can choose the wrong order."], "values": {"log_moment_slope_with_log_volume": 0.49, "hydrostatic_bulk_modulus_GPa": 182}, "structure": {"cell": {"a": 2.873, "b": 12.098, "c": 4.013}, "sites": [["Fe", "2a", 0, 0, 0], ["Fe", "4i", 0, 0.3334, 0], ["Fe", "4j", 0, 0.1662, 0.5], ["Ni", "2c", 0.5, 0, 0.5]], "relaxed_in": "r²SCAN", "starting_structure": "a calculated one from the Alexandria database"}, "ground_state": {"method": "r²SCAN", "program": "dft", "energy_above_hull_meV_per_atom": 8, "magnetic_order": "ferromagnetic"}, "notes_on_the_results": {"notes": ["With 2% less and more volume (steps of 0.02 in ln V), and the shape and atoms relaxed, in the same magnetic order, the pressure changes by +3.78 and −3.49 GPa, which is a bulk modulus of 182 GPa. Each 1% of volume changes a by 0.31%, b by 0.39% and c by 0.30%.", "The integral of the spin density's size, which is 2.71 μB per atom, changes by −1.02% when squeezed and by +0.95% when stretched, so d ln m/d ln V is 0.49. The net moment changes by −0.124 and +0.111 μB per formula unit."]}, "run_times": {"this_property": ["r²SCAN relaxation in a fixed cell, 8 runs (6 atoms, 1,296 k-points, spin-polarised): from 16 s (1 step) to 24 s (3 steps) on 16 vCPUs (AMD EPYC), summing to 2.7 min."]}}